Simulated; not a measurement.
{"formula": "BaPdTe", "space_group": "I4_1md", "property": "point defect", "of": {"defect": "Ba vacancy"}, "method": {"name": "r²SCAN+rVV10 supercell at one k-point, searched from several starting structures in PBEsol, corrected for its size, and set against HSE06's band edges", "program": "VASP 6.6.1, with our DFT code for the band edges and the permittivity, and pydefect 0.10.1 for the correction"}, "notes": ["Charges from +2 to −2 were calculated, in a supercell of 54 atoms whose images lie 12.8 Å apart. There, at one mean-value k-point, away from Γ, VASP relaxed eight defect structures with PBEsol, and then, with r²SCAN+rVV10, the best at each charge that the defect held. A relaxation stops, often at its first step in the second functional, once it is predicted to gain under 4 meV more in the first or 8 meV in the second, and that gain is counted. One that runs out of steps may have up to 50 meV left. The size correction (after Kumagai and Oba) uses a static permittivity of 16.5 to 17.1 by axis.", "The remaining notes are on the crystal's structure and ground state.", "Without spin–orbit coupling, a narrow gap in r²SCAN+rVV10 of a compound of Sb, Te, Hg or Tl can be too wide as well as too narrow."], "caution": "Some of these results are doubtful; see the notes after them.", "values": {"host_band_gap_eV": 1.07, "stable_charges": [-1, -2], "further_charges_may_be_stable": true, "transition_levels": [{"charges": "-1/-2", "above_valence_band_eV": null, "below_conduction_band_eV": null}], "formation_energy_with_fermi_level_at_valence_band_top_eV": {"-1": null, "-2": 2.16}, "formation_energy_with_fermi_level_in_mid_gap_eV": 1.09, "growth_for_these_energies": {"favours_the_defect": "most", "chemical_potentials_from_elements_at_0_K_eV": {"Ba": -2.92}, "in_equilibrium_with": ["the phases into which the crystal would decompose, in its place", "elemental Pd", "solid BaTe from the Materials Project", "solid Pd₅Te (structure by analogy)"]}, "opposite_growth": {"chemical_potentials_from_elements_at_0_K_eV": {"Ba": -2.09}, "in_equilibrium_with": ["the phases into which the crystal would decompose, in its place", "elemental Pd", "solid BaPd₅ from the Materials Project"], "adds_to_formation_energy_eV": 0.83}}, "structure": {"cell": {"a": 4.625, "c": 16.292}, "sites": [["Ba", "4a", 0, 0, 0], ["Pd", "4a", 0, 0, 0.4178], ["Te", "4a", 0, 0, 0.584]], "relaxed_in": "r²SCAN+rVV10", "starting_structure": "a calculated one from the Alexandria database"}, "ground_state": {"method": "r²SCAN+rVV10", "program": "our DFT code", "energy_above_hull_meV_per_atom": 60, "magnetic_order": "none"}, "notes_on_the_results": {"notes": ["Aligned by the mean electrostatic potential, HSE06's valence-band top lies 0.31 eV below r²SCAN+rVV10's, and its conduction-band bottom 0.18 eV above r²SCAN+rVV10's, whose gap is 0.59 eV with the supercell's settings. These values leave out spin–orbit coupling, which hardly changes the ground state's gap. Unless it is said below, a deep level stays put while those edges move, so its depth changes by that edge's shift.", "The level (−1/−2) isn't settled: at a charge of −1, its hole might trap itself in so polar a crystal, and no distortion that would trap it was calculated. It isn't known whether the defect can turn positive.", "At a charge of −2, its 6 nearest Pd (at first 3.53 to 3.58 Å away) move about 0.1 Å outwards, and its 6 nearest Te (at first 3.55 Å away) move by under 0.05 Å on average.", "These energies put the crystal 60 meV per atom above its competing phases of other formulas, so it is taken as level with them, which narrows the chemical potentials' range or fixes them.", "These further numbers aren't settled. With a calculated band mass of 0.36 free-electron masses, a hydrogen-like model would bind the hole at a charge of −1 by roughly 0.07 eV.", "Whether a charge more positive than −1 is stable isn't known, since that turns on an energy that this method can't give.", "These numbers aren't settled, and are only for information. With the Fermi level at the valence-band top, the formation energy came out at 2.07 eV or less at a charge of 0 and 2.09 eV or less at −1. A bound isn't a run's energy, but that of the next charge with a weakly bound carrier added.", "No growth is in equilibrium with so unstable a crystal. Its own atoms' chemical potentials are on average 0.06 eV higher than those that are used, and one element's may be many times that, which would shift the formation energies, but not the levels.", "The remaining notes are on the crystal's structure and ground state.", "Another structure of this formula, one from Alexandria in space group P6_3/mmc, lies 11 meV per atom below the crystal."], "on_the_method": {"known_error": "This sort of defect wasn't checked systematically, but donors' levels deeper than 0.1 eV were 0.4 eV from measured ones on average, and anion vacancies' 0.6 eV; formation energies were 0.5 eV off for Schottky and Frenkel pairs, nearly all in halides, and a like calculation of neutral oxygen vacancies was 0.8 eV off."}}, "run_times": {"this_property": ["Our DFT code, r²SCAN single point, 2 runs (6 atoms): 8 s (75 k-points) and 12 s (243 k-points) on 4 vCPUs (AMD EPYC).", "Our DFT code, r²SCAN single point with band energies, 3 runs (6 atoms, 147 k-points): from 10 s (bands at 9 k-points) to 23 s (bands at 87 k-points) on 4 vCPUs, summing to 43 s.", "Our DFT code, HSE06 single point with band energies (6 atoms, 147 k-points, bands at 5 k-points): 2.5 min on 16 vCPUs (AMD EPYC).", "Our DFT code, HSE06 single point (6 atoms, 147 k-points): 64 s on 16 vCPUs (Intel Xeon).", "Our DFT code, r²SCAN DFPT Γ-point phonons, permittivity and Born charges with their ground state (6 atoms, 243 k-points, further k-points of its own for the field's response): 82 s on 16 vCPUs (AMD EPYC).", "pydefect, finite-size charge corrections, 7 runs: 2 to 3 s each on 4 vCPUs, summing to 18 s.", "Its runs, timed or not, include those on the perfect crystal, and any on an element, but not those behind its hull of competing phases."]}}